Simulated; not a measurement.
{"formula": "Ca3WO6", "space_group": "C2/m", "property": "Seebeck coefficient against doping and temperature", "of": {"carriers": "electrons"}, "method": {"name": "Boltzmann equation at a constant relaxation time, on HSE06's bands with spin–orbit coupling, as our own script fitted them to its levels and r²SCAN's", "program": "The DFT code and BoltzTraP2 26.3.1", "known_error": "In our only tests with gaps over 1 eV in r²SCAN, on three oxides and TiCoSb, whose gaps reach 2.2 eV, it fell short of all 14 measured coefficients, typically by a third."}, "notes": ["BoltzTraP2 interpolated the bands from 347 k-points that symmetry leaves distinct, and misses further points near the edges by about 1 meV.", "Each mass is that of one parabolic band with as many electrons and the same conductivity or Seebeck coefficient.", "While one sign of carrier conducts, the coefficient depends on how the relaxation time changes with energy, and not on its length. The second set of values has scattering in proportion to the density of states, which in doped crystals missed measurements by more, nearly always falling short, and sometimes had the wrong sign.", "The highest power factor is sought among the dopings of 10¹⁷ to 10²¹ per cm³ that give the coefficient the carriers' own sign, and leave the Fermi level within 0.5 eV of the gap.", "Doping only moves the Fermi level in the static crystal's bands, which is crude at 10²¹ per cm³. Phonon drag and polarons are left out, and whether the crystal can be so doped or so heated isn't calculated.", "The remaining notes are on the crystal's structure and ground state.", "In a wide-gap oxide of Ti, V, Nb, Ta, Mo or W, the gap in r²SCAN is typically 0 to 15% below the measured edge of absorption, by our tests."], "caution": "Some of these results are doubtful; see the notes after them.", "structure": {"cell": {"a": 9.716, "b": 5.713, "c": 5.663, "beta": 123.69}, "sites": [["Ca", "2a", 0, 0, 0], ["Ca", "4i", 0.2467, 0, 0.7169], ["W", "2d", 0, 0.5, 0.5], ["O", "4i", 0.2813, 0, 0.1568], ["O", "8j", 0.0703, 0.2652, 0.3455]], "relaxed_in": "r²SCAN", "starting_structure": "a calculated one from the Alexandria database"}, "values": {"net_doping_per_cm3": [1e+18, 1e+19, 1e+20, 1e+21], "seebeck_coefficient_microvolt_per_K": {"300 K": [-620, -422, -232, -76], "600 K": [-711, -513, -317, -137], "900 K": [-760, -562, -364, -174]}, "seebeck_coefficient_with_scattering_by_density_of_states_microvolt_per_K": {"300 K": [-551, -354, -173, -42], "600 K": [-650, -452, -258, -82], "900 K": [-701, -503, -306, -117]}, "seebeck_coefficient_by_axis_microvolt_per_K": {"best conducting": {"300 K": [-624, -427, -236, -75], "600 K": [-709, -511, -314, -130], "900 K": [-754, -555, -358, -166]}, "second": {"300 K": [-620, -423, -232, -75], "600 K": [-709, -511, -315, -134], "900 K": [-756, -557, -360, -168]}, "third": {"300 K": [-573, -376, -183, -119], "600 K": [-744, -546, -358, -230], "900 K": [-834, -636, -440, -257]}}, "conductivity_over_relaxation_time_1e18_per_ohm_m_s": {"300 K": [0.02, 0.2, 2.0, 17], "600 K": [0.017, 0.17, 1.7, 15], "900 K": [0.014, 0.14, 1.4, 12]}, "conductivity_over_relaxation_time_by_axis_1e18_per_ohm_m_s": {"best conducting": {"300 K": [0.038, 0.38, 3.7, 32], "600 K": [0.032, 0.32, 3.2, 28], "900 K": [0.026, 0.26, 2.5, 22]}, "second": {"300 K": [0.02, 0.19, 1.9, 16], "600 K": [0.016, 0.16, 1.6, 14], "900 K": [0.013, 0.13, 1.3, 11]}, "third": {"300 K": [0.0038, 0.037, 0.33, 1.5], "600 K": [0.0027, 0.027, 0.26, 2.6], "900 K": [0.0029, 0.029, 0.29, 3.1]}}, "fermi_level_above_the_conduction_band_bottom_eV": {"300 K": [-0.12, -0.06, 0.01, 0.12], "600 K": [-0.3, -0.18, -0.06, 0.1], "900 K": [-0.51, -0.33, -0.15, 0.05]}, "conductivity_mass_in_electron_masses": {"300 K": [1.4, 1.4, 1.4, 1.7], "600 K": [1.7, 1.7, 1.7, 1.9], "900 K": [2.0, 2.0, 2.1, 2.3]}, "seebeck_mass_in_electron_masses": {"300 K": [2.7, 2.7, 2.7, 2.6], "600 K": [2.7, 2.7, 2.7, 2.7], "900 K": [2.6, 2.6, 2.6, 2.5]}, "highest_power_factor_over_relaxation_time_1e10_W_per_m_K2_s": {"300 K": 13, "600 K": 28, "900 K": 37}, "doping_at_that_power_factor_per_cm3": {"300 K": 3e+20, "600 K": 7e+20, "900 K": 1e+21}, "seebeck_coefficient_at_that_power_factor_microvolt_per_K": {"300 K": -152, "600 K": -161, "900 K": -177}, "gap_of_these_bands_eV": 4.58}, "ground_state": {"method": "r²SCAN", "program": "dft", "energy_above_hull_meV_per_atom": 44, "magnetic_order": "none"}, "notes_on_the_results": {"notes": ["The bands are r²SCAN's, corrected by a fit to HSE06's own levels at 57 k-points. Near the edges the fit misses a point that is left out of it by about 5 meV, on average.", "The bands have a gap of 4.58 eV, against a gap of 3.52 eV in r²SCAN with spin–orbit coupling.", "Within 0.3 eV of their bottom, the conduction bands have minima at the zone-boundary point k = (1, 0, 0) (one valley), at Γ (one valley, 0.01 eV higher) and at the zone-boundary point k = (0.5, 0.5, −0.5) (2 valleys, 0.17 eV higher). Here k is in the reciprocal axes of the conventional cell. Valleys with a barrier of under 15 meV between them count as one.", "The values without an axis are for grains of all orientations side by side. In so low a symmetry the axes are the conductivity's principal ones, which are found anew at each doping and temperature. It can conduct under 5% as well along the third as it does at best, so the coefficient there is of little use.", "The remaining notes are on the crystal's structure and ground state.", "The crystal lies 44 meV per atom above another structure of this formula, one from the Materials Project in space group R-3.", "Another structure of this formula, a measured one (COD 1563081) in space group P2_1/c, lies 35 meV per atom below the crystal."]}, "run_times": {"this_property": ["r²SCAN+SOC single point with band energies, 7 runs (10 atoms, 4×4×4 k-mesh): from 10 s (bands at 25 k-points) to 37 s (bands at 128 k-points) on 16 vCPUs (Intel Xeon), summing to 2.6 min.", "Gaussian-process model of a hybrid's correction to the bands, 3 runs: 2 to 3 s each on 4 vCPUs (Intel Xeon), summing to 8 s.", "HSE06+SOC single point with band energies, 2 runs (10 atoms, 36 k-points, light settings): 59 s (bands at 19 k-points) and 67 s (bands at 24 k-points) on 16 vCPUs (Intel Xeon).", "BoltzTraP2, band interpolation and Boltzmann transport (10 atoms, 11 bands, 347 irreducible k-points): 8 s on 4 vCPUs (Intel Xeon).", "BoltzTraP2, band interpolation and search for valleys (10 atoms, 11 bands, 347 irreducible k-points): 4 s on 4 vCPUs (Intel Xeon).", "Together these used 77 vCPU-minutes."]}}